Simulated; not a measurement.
{"material": "amorphous Ge₃₀As₂₁Se₄₉", "family": "selector and phase-change alloys", "design": {"base": "Se", "second": "Ge", "second_percent": 30, "third": "As", "third_percent": 21, "fourth": null, "fourth_percent": 0}, "nominal_atomic_percent": {"As": 21.0, "Ge": 30.0, "Se": 49.0}, "method": "One cell of this glass, which learned potentials quenched from the melt and DFT then relaxed. One cell's values scatter about the glass's. The melts were cooled under a load, which was chosen to bring six trial glasses near their measured densities. So fast a quench leaves more disorder than a real glass has, and the composition may really crystallise or unmix. VASP then calculated the cells in r²SCAN+rVV10 at one k-point, without spin. A cell counts as relaxed if no force is over 0.15 eV/Å. A learned potential proposes how the ions follow a strain or a field, and directions in which it slides are pinned. That can leave one cell's modulus a fifth too high. The moduli are Voigt's averages, an upper bound. Neighbours are counted within 0.4 Å of the sum of their covalent radii but not across four-membered rings, and their means are over the atoms. The mean bond length averages each kind of bond's median. The formation energy is from the elements' crystals and molecules, whose runs had their own cutoff and k-meshes, with no correction. The electrons' responses are plain r²SCAN's. The spectrum is of independent electrons on a finer mesh, with the empty bands raised by HSE06's shift. Tauc's line is fitted where α is 100,000 to 400,000 per cm. The index is at 1550 nm, from that spectrum alone. The index leaves out the defects' absorption, below the Tauc gap or under 0.25 eV in r²SCAN. A nearly gapless cell's index can be a fifth from the others'.", "check_against_measurements": {"summary": "Against measurements on chalcogenide films and glasses, this method's mean error, and its root-mean-square error in a change, were: density 3% low and 4% (32 cases, and 1 with no value); Young's modulus 14% low and 20% (32 cases); index 7% high and 11% (18 cases); dielectric constant κ 4% high and 24% (8 cases, and 2 with no value); Tauc gap 22% low and 29% (27 cases). Over amorphous materials of all sorts, they were 1% high and 2% for 50 bond lengths, and 1% high and 13% for 53 coordination numbers. Between like materials the Tauc gap did no better than predicting no change. There were too few cases to judge dielectric constant κ. No formation energy or thermal conductivity was compared.", "properties": {"density": {"bar": "met", "least_change_taken_as_resolved": "10%"}, "Young's modulus": {"bar": "missed, with an error in a change of 20%, against a bar of 13% and 44% for predicting no change", "least_change_taken_as_resolved": "22%"}, "refractive index": {"bar": "missed, with an error in a change of 11%, against a bar of 3.5% and 22% for predicting no change", "least_change_taken_as_resolved": "13%"}, "mean bond length": {"bar": "missed, with an error in a change of 2.7% among films, against a bar of 2% and 22% for predicting no change", "least_change_taken_as_resolved": "4%"}, "mean coordination number": {"bar": "missed, with an error in a change of 13% (15% among films), against a bar of 10% and 69% for predicting no change", "least_change_taken_as_resolved": "17%"}}, "failed": {"Tauc gap, between like materials": "an error in a change of 29%, against a bar of 9% and 24% for predicting no change"}}, "atoms_in_the_cell": {"As": 22, "Ge": 31, "Se": 51}, "density_g_per_cm3": 4.442, "youngs_modulus_gpa": 22.774, "mean_coordination": 2.808, "mean_bond_length_angstrom": 2.424, "formation_energy_ev_per_atom": -0.118, "bulk_modulus_gpa": 18.014, "shear_modulus_gpa": 8.832, "failures": [], "structure_from_the_learned_potential": {"cubic_cell_side_angstrom": 14.338, "positions_angstrom": {"As": [[8.822, 9.888, 2.345], [12.209, 11.394, 10.619], [4.649, 2.269, 12.693], [3.959, 8.504, 0.815], [6.135, 3.048, 0.196], [3.439, 4.109, 6.347], [6.156, 8.013, 11.622], [6.462, 10.506, 2.717], [13.983, 13.052, 10.276], [10.113, 10.68, 4.341], [14.172, 13.684, 12.647], [1.313, 5.055, 7.283], [1.756, 0.864, 12.133], [2.854, 1.452, 14.286], [0.712, 4.777, 4.922], [9.538, 11.666, 0.829], [11.125, 8.402, 4.46], [13.473, 2.422, 9.453], [7.421, 3.371, 7.647], [7.833, 13.391, 0.143], [13.284, 7.43, 11.625], [13.319, 9.489, 3.984]], "Ge": [[4.232, 1.175, 5.538], [4.546, 12.239, 7.262], [1.415, 11.588, 1.009], [11.325, 9.509, 13.282], [13.688, 9.47, 10.299], [4.318, 13.828, 14.24], [13.135, 14.119, 3.217], [6.638, 1.853, 5.858], [1.386, 7.518, 7.139], [11.361, 5.163, 9.119], [5.229, 4.526, 7.977], [5.244, 7.221, 2.477], [12.241, 0.909, 12.791], [2.279, 13.395, 3.383], [4.86, 6.923, 9.732], [9.153, 2.434, 2.963], [6.745, 10.707, 9.454], [13.64, 8.79, 7.882], [12.255, 0.295, 9.651], [6.125, 5.471, 13.968], [1.927, 6.595, 3.776], [7.277, 14.168, 8.495], [12.028, 3.438, 3.595], [11.351, 8.275, 6.943], [9.057, 1.087, 0.819], [10.397, 5.598, 12.954], [13.55, 8.548, 1.699], [0.851, 1.951, 4.965], [11.727, 11.587, 8.225], [2.868, 10.293, 9.667], [13.018, 3.093, 11.887]], "Se": [[5.552, 0.082, 12.288], [10.912, 7.726, 11.486], [7.239, 6.372, 1.514], [10.003, 6.42, 7.642], [3.949, 5.413, 3.264], [13.548, 6.01, 9.681], [3.016, 1.941, 3.646], [10.345, 4.377, 2.23], [10.539, 0.226, 11.321], [8.273, 12.484, 9.832], [10.189, 4.146, 10.867], [12.016, 3.304, 7.807], [4.828, 10.846, 10.889], [7.33, 5.956, 11.954], [12.766, 5.385, 4.804], [11.443, 7.828, 0.871], [1.06, 3.139, 12.337], [12.713, 4.864, 13.404], [6.11, 10.472, 7.192], [4.935, 13.967, 8.787], [2.875, 1.984, 7.357], [4.215, 4.683, 10.14], [4.432, 13.133, 5.078], [0.95, 6.866, 1.62], [0.497, 13.718, 5.08], [1.322, 10.361, 11.403], [11.27, 13.847, 7.634], [2.612, 7.891, 9.281], [11.411, 0.792, 0.677], [12.073, 11.303, 3.021], [13.554, 10.95, 6.825], [14.121, 10.208, 0.02], [5.982, 9.757, 0.429], [7.885, 14.188, 6.184], [8.314, 2.722, 13.558], [6.994, 3.004, 3.821], [0.528, 13.811, 1.357], [7.738, 1.922, 9.506], [4.03, 6.615, 13.624], [10.67, 1.799, 4.716], [5.977, 13.69, 1.654], [9.973, 10.044, 7.802], [13.947, 2.351, 2.678], [2.345, 11.503, 7.717], [2.451, 8.434, 5.244], [6.025, 8.612, 4.198], [9.012, 10.343, 13.232], [7.91, 8.782, 10.14], [2.176, 10.828, 3.047], [3.1, 11.855, 13.671], [5.967, 6.783, 7.658]]}}, "structure_relaxed_by_dft": {"cubic_cell_side_angstrom": 14.364, "positions_angstrom": {"As": [[8.927, 9.957, 2.466], [12.137, 11.479, 10.555], [4.522, 2.256, 12.696], [4.029, 8.574, 1.003], [6.002, 3.135, 0.168], [3.371, 4.17, 6.442], [6.249, 8.135, 11.698], [6.557, 10.543, 2.978], [13.963, 13.085, 10.192], [10.367, 10.787, 4.373], [14.086, 13.666, 12.589], [1.201, 5.062, 7.342], [1.749, 0.672, 12.087], [2.724, 1.415, 14.27], [0.675, 4.715, 4.971], [9.578, 11.76, 0.911], [11.215, 8.436, 4.492], [13.497, 2.448, 9.312], [7.343, 3.373, 7.58], [7.798, 13.375, 0.192], [13.268, 7.518, 11.658], [13.492, 9.398, 3.995]], "Ge": [[4.137, 1.189, 5.57], [4.511, 12.276, 7.259], [1.446, 11.488, 1.042], [11.424, 9.56, 13.358], [13.631, 9.542, 10.277], [4.296, 13.867, 0.03], [13.067, 13.904, 3.205], [6.557, 1.832, 5.805], [1.397, 7.525, 7.2], [11.394, 5.208, 9.129], [5.2, 4.586, 8.025], [5.348, 7.197, 2.57], [12.219, 0.945, 12.709], [2.277, 13.406, 3.334], [4.95, 6.984, 9.834], [9.143, 2.433, 2.945], [6.724, 10.769, 9.463], [13.689, 8.834, 7.891], [12.258, 0.336, 9.538], [6.17, 5.554, 13.992], [2.022, 6.468, 3.848], [7.206, 14.225, 8.497], [12.03, 3.494, 3.537], [11.41, 8.311, 6.973], [9.013, 1.101, 0.784], [10.512, 5.598, 13.033], [13.699, 8.385, 1.749], [0.668, 1.886, 4.98], [11.705, 11.652, 8.152], [2.866, 10.315, 9.677], [13.057, 3.085, 11.772]], "Se": [[5.544, 0.087, 12.429], [10.887, 7.783, 11.556], [7.314, 6.349, 1.54], [10.018, 6.509, 7.715], [4.087, 5.344, 3.329], [13.558, 6.093, 9.701], [2.887, 1.985, 3.716], [10.315, 4.388, 2.167], [10.523, 0.285, 11.209], [8.242, 12.566, 9.838], [10.235, 4.194, 10.89], [11.959, 3.374, 7.743], [4.813, 10.881, 10.923], [7.463, 6.076, 12.02], [12.795, 5.472, 4.708], [11.599, 7.737, 0.859], [1.122, 3.003, 11.997], [12.884, 4.903, 13.285], [6.078, 10.497, 7.205], [4.872, 13.966, 8.838], [2.939, 2.03, 7.486], [4.315, 4.718, 10.235], [4.327, 13.161, 5.065], [1.102, 6.739, 1.674], [0.462, 13.641, 5.02], [1.263, 10.427, 11.361], [11.264, 13.91, 7.515], [2.649, 7.904, 9.347], [11.389, 0.87, 0.577], [12.301, 11.203, 2.866], [13.544, 10.989, 6.785], [0.045, 9.911, 0.018], [6.028, 9.909, 0.688], [7.784, 14.188, 6.178], [8.19, 2.757, 13.588], [6.933, 2.956, 3.746], [0.404, 13.664, 1.312], [7.708, 1.956, 9.469], [4.117, 6.793, 13.694], [10.658, 1.892, 4.718], [6.016, 13.735, 1.768], [9.959, 10.099, 7.725], [13.93, 2.357, 2.674], [2.329, 11.489, 7.705], [2.534, 8.333, 5.296], [6.159, 8.538, 4.327], [9.09, 10.403, 13.353], [7.959, 8.874, 10.134], [2.182, 10.818, 3.136], [3.138, 11.86, 13.759], [6.061, 6.816, 7.762]]}}, "run_times": ["melt and quench on a learned NEP in LAMMPS, and an anneal on PET-MAD-S 1.6, 6 runs (96 to 104 atoms): 1,106 to 1,246 s each on 4 vCPUs (AMD EPYC, Intel Xeon).", "r²SCAN+rVV10 relaxation in VASP, 6 runs (96 to 104 atoms): 386 to 1,347 s each on 16 vCPUs (AMD EPYC, Intel Xeon).", "r²SCAN response to a field in VASP, 4 runs (96 to 104 atoms): 1,701 to 4,171 s each on 16 vCPUs (AMD EPYC, Intel Xeon).", "r²SCAN+rVV10 force constants in VASP, 4 runs (96 to 104 atoms): 495 to 1,031 s each on 16 vCPUs (AMD EPYC, Intel Xeon).", "r²SCAN+rVV10 elastic constants in VASP, 6 runs (96 to 104 atoms): 657 to 1,148 s each on 16 vCPUs (AMD EPYC, Intel Xeon).", "HSE06 levels in VASP, 4 runs (96 to 104 atoms): 161 to 237 s each on 16 vCPUs (AMD EPYC).", "r²SCAN optical spectrum in VASP, 4 runs (96 to 104 atoms): 403 to 677 s each on 16 vCPUs (AMD EPYC, Intel Xeon)."]}